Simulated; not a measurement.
{"formula": "ZrO2", "space_group": "Pca2_1", "property": "a dopant's or impurity's charge states, levels and formation energy", "of": {"defect": "N on O's site", "site": ["O", "4a", 0.1342, 0.4323, 0.3583]}, "series": ["Guests on O's site in ZrO2 (Pca2_1)", "N on O's site in different crystals"], "results": {"r²SCAN": {"method": {"name": "r²SCAN supercell at one k-point, searched from several starting structures in PBEsol, corrected for its size, and set against HSE06's band edges, with the energies of the states that are stable or nearly so from a larger supercell of 192 atoms", "program": "VASP 6.6.1 for the supercells and the alignment of the band edges, and our DFT code for the host's permittivities, gap in HSE06 and competing phases, with our own scripts for the search, the relaxations and the size correction", "known_error": "As it's run here, 23 levels of single acceptors were 0.20 eV from measured ones on average, or 48% of their mean depth, and mostly too deep. It gave no value for 1 more, which may be the harder ones. The tests of the method as it's run here weren't blind: the calculation, and our rules for which values count, were refined after results on those cases had been seen, though nothing was fitted to them. With earlier builds and no larger supercell, a blind test missed our pass mark on 15 acceptors, whose depths were 0.20 eV from measured ones on average (75% of the mean depth), and mostly too large. Formation energies were checked only for 8 interstitial 3d metals in Si, and were 0.43 eV (16%) from measured ones on average, and mostly too low.", "formation_energies": "They are VASP's, all raised by 0.01 eV, which is our DFT code's difference from it on single points at a charge of −1, each with its own elements. That is because VASP's PAW files here are lighter. At a charge of +5 the shifted energy still lies about 0.26 eV above our DFT code's."}, "values": {"host_band_gap_in_HSE06_eV": 5.5, "stable_charges": [5, 4, 3, 2, 0, -1], "further_charges_may_be_stable": true, "transition_levels": [{"charges": "+5/+4", "above_valence_band_eV": 0.28, "below_conduction_band_eV": 5.21}, {"charges": "+4/+3", "above_valence_band_eV": 1.01, "below_conduction_band_eV": 4.49}, {"charges": "+3/+2", "above_valence_band_eV": 1.52, "below_conduction_band_eV": 3.98}, {"charges": "+2/0", "above_valence_band_eV": 1.72, "below_conduction_band_eV": 3.78}, {"charges": "0/-1", "above_valence_band_eV": 2.21, "below_conduction_band_eV": 3.29}], "formation_energy_with_fermi_level_at_valence_band_top_eV": {"+5": -4.03, "+4": -3.75, "+3": -2.74, "+2": -1.22, "+1": 0.56, "0": 2.23, "-1": 4.43}, "formation_energy_with_fermi_level_in_mid_gap_eV": 1.68, "growth_for_these_energies": {"favours_the_defect": "most", "chemical_potentials_from_elements_at_0_K_eV": {"N": -1.03, "O": -4.09}, "in_equilibrium_with": ["N₂ gas at 1000 K and 1 bar", "solid Zr₃O₃N₂ (structure from our own calculations)"]}, "unpaired_electrons": {"+5": 0, "+4": 1, "+3": 0, "+2": 1, "0": 1, "-1": 0}}, "bader_charges": {"method": "Bader's partition of r²SCAN's density in our DFT code, on VASP's structures and spins, in units of e. They are usually much smaller than formal charges.", "by_the_cell's_charge": {"+5": {"guest": 0.37, "nearest_neighbours": [{"element": "O", "count": 2, "mean_charge": -0.71}]}, "+4": {"guest": 0.05, "nearest_neighbours": [{"element": "O", "count": 2, "mean_charge": -0.79}]}, "+3": {"guest": -0.26, "nearest_neighbours": [{"element": "O", "count": 2, "mean_charge": -0.9}]}, "+2": {"guest": -0.51, "nearest_neighbours": [{"element": "O", "count": 1, "mean_charge": -0.87}]}, "0": {"guest": -1.26, "nearest_neighbours": [{"element": "Zr", "count": 3, "mean_charge": 2.65, "in_the_perfect_crystal": 2.69}]}, "−1": {"guest": -1.65, "nearest_neighbours": [{"element": "Zr", "count": 3, "mean_charge": 2.62, "in_the_perfect_crystal": 2.69}]}}}, "second_code": {"method": "Our DFT code repeated the stable states in r²SCAN as single points on VASP's structures and spins, with its own PAW files and its own energies of the elements. It then searched each for a lower electronic state, with the spin free and the atoms held. The structures, the band edges, any change in a larger supercell and any hydrogen-like estimate are taken from the first calculation, so those aren't checked.", "levels_above_valence_band": {"(+5/+4)": {"VASP_eV": 0.28, "dft_eV": 0.38, "difference_as_percent_of_the_gap": 1.7}, "(+4/+3)": {"VASP_eV": 1.01, "dft_eV": 1.08, "difference_as_percent_of_the_gap": 1.3}, "(+3/+2)": {"VASP_eV": 1.52, "dft_eV": 1.56, "difference_as_percent_of_the_gap": 0.8}, "(+2/0)": {"VASP_eV": 1.72, "dft_eV": 1.76, "difference_as_percent_of_the_gap": 0.6}, "(0/−1)": {"VASP_eV": 2.21, "dft_eV": 2.19, "difference_as_percent_of_the_gap": -0.2}}, "formation_energy_from_the_elements_in_mid_gap": {"VASP_eV": 4.73, "dft_eV": 4.74, "difference_as_percent": 0.3}, "search_by_charge": {"+5": "It found no state more than 0.05 eV lower.", "+4": "It found no state more than 0.05 eV lower.", "+3": "It found no state more than 0.05 eV lower.", "+2": "It found no state more than 0.05 eV lower.", "0": "It found no state more than 0.05 eV lower.", "−1": "It found no state more than 0.05 eV lower."}}, "g0w0": {"method": "Our DFT code ran G₀W₀ from r²SCAN, without spin–orbit coupling, on the host's own cell, with a k-mesh of 3×3×3, and on the defect's closed shells, with the supercell's 96 sites and one k-point. A closed shell's quasiparticle gives the level with the atoms held, and our own code corrects that for the cell's size, taking its charge as a point. VASP's energy of the relaxation that follows is added where an electron leaves, and subtracted where one arrives. A level that takes several electrons at once is the mean of its steps. These levels weren't converged in the cell's size or checked against measurements, and a d or f level can depend strongly on the functional from which G₀W₀ starts.", "host's_gap_eV": 5.74, "levels": {"(+5/+4)": {"r²SCAN's_level_as_percent_of_HSE06's_gap": 5, "G₀W₀'s_level_above_its_valence_band_eV": 0.21, "as_percent_of_its_gap": 4, "steps": [{"from_charge": 5, "to_charge": 4, "G₀W₀'s_level_with_the_atoms_held_eV": 2.05, "change_in_a_larger_supercell_eV": -0.24}]}, "(+4/+3)": {"r²SCAN's_level_as_percent_of_HSE06's_gap": 18, "G₀W₀'s_level_above_its_valence_band_eV": 0.79, "as_percent_of_its_gap": 14, "steps": [{"from_charge": 3, "to_charge": 4, "G₀W₀'s_level_with_the_atoms_held_eV": 0.0, "change_in_a_larger_supercell_eV": -0.1}]}, "(+3/+2)": {"r²SCAN's_level_as_percent_of_HSE06's_gap": 28, "G₀W₀'s_level_above_its_valence_band_eV": 1.74, "as_percent_of_its_gap": 30, "steps": [{"from_charge": 3, "to_charge": 2, "G₀W₀'s_level_with_the_atoms_held_eV": 5.07, "change_in_a_larger_supercell_eV": -0.05}]}, "(+2/0)": {"r²SCAN's_level_as_percent_of_HSE06's_gap": 31, "G₀W₀'s_level_above_its_valence_band_eV": 1.85, "as_percent_of_its_gap": 32, "steps": [{"from_charge": 1, "to_charge": 2, "G₀W₀'s_level_with_the_atoms_held_eV": 0.53, "r²SCAN's_relaxation_energy_eV": 1.17, "change_in_a_larger_supercell_eV": 0.03}, {"from_charge": 1, "to_charge": 0, "G₀W₀'s_level_with_the_atoms_held_eV": 5.54, "r²SCAN's_relaxation_energy_eV": 3.58, "change_in_a_larger_supercell_eV": 0.01}]}, "(0/−1)": {"r²SCAN's_level_as_percent_of_HSE06's_gap": 40, "G₀W₀'s_level_above_its_valence_band_eV": 2.18, "as_percent_of_its_gap": 38, "steps": [{"from_charge": -1, "to_charge": 0, "G₀W₀'s_level_with_the_atoms_held_eV": 1.15, "r²SCAN's_relaxation_energy_eV": 1.04, "change_in_a_larger_supercell_eV": -0.01}]}}}}, "HSE06": {"method": {"name": "HSE06 supercell at one k-point, with the atoms relaxed from where r²SCAN left them after a search in PBEsol, and corrected for its size, with r²SCAN's changes of energy in a larger supercell of 192 atoms", "program": "Our DFT code, after the semilocal runs in VASP 6.6.1, with our own scripts for the search, the relaxations and the size correction", "known_error": "As it's run here, 22 levels of single acceptors were 0.12 eV from measured ones on average, or 29% of their mean depth. It gave no value for 2 more, which may be the harder ones. The tests of the method as it's run here weren't blind: the calculation, and our rules for which values count, were refined after results on those cases had been seen, though nothing was fitted to them."}, "values": {"host_band_gap_eV": 5.53, "stable_charges": [5, 4, 3, 2, 1, 0, -1], "further_charges_may_be_stable": true, "transition_levels": [{"charges": "+5/+4", "above_valence_band_eV": 0.35, "below_conduction_band_eV": 5.18}, {"charges": "+4/+3", "above_valence_band_eV": 1.12, "below_conduction_band_eV": 4.41}, {"charges": "+3/+2", "above_valence_band_eV": 1.76, "below_conduction_band_eV": 3.77}, {"charges": "+2/+1", "above_valence_band_eV": 1.81, "below_conduction_band_eV": 3.72}, {"charges": "+1/0", "above_valence_band_eV": 2.02, "below_conduction_band_eV": 3.51}, {"charges": "0/-1", "above_valence_band_eV": 2.17, "below_conduction_band_eV": 3.36}], "capture_of_a_carrier": {"charge_before": 0, "captures": "electron", "zero_phonon_line_eV": 3.36, "relaxation_energy_eV": 1.21, "mean_phonon_energy_meV": 55, "huang_rhys_factor": 22.0, "classical_barrier_to_nonradiative_capture_eV": 0.95, "emission_peak_if_radiative_eV": 2.15, "emission_width_at_300_K_eV": 0.68}}}, "DD-RSH-CAM": {"method": {"name": "DD-RSH-CAM supercell at one k-point, with the atoms relaxed from where r²SCAN left them after a search in PBEsol, and corrected for its size, with r²SCAN's changes of energy in a larger supercell of 192 atoms", "program": "Our DFT code, after the semilocal runs in VASP 6.6.1, with our own scripts for the search, the relaxations and the size correction", "known_error": "As it's run here, 20 levels of single acceptors were 0.53 eV from measured ones on average, or 122% of their mean depth, and mostly too deep. We count that as a miss. It gave no value for 4 more, which may be the harder ones. The tests of the method as it's run here weren't blind: the calculation, and our rules for which values count, were refined after results on those cases had been seen, though nothing was fitted to them."}, "values": {"host_band_gap_eV": 6.48, "stable_charges": [5, 4, 3, 2, 1, 0, -1], "further_charges_may_be_stable": true, "transition_levels": [{"charges": "+5/+4", "above_valence_band_eV": 0.92, "below_conduction_band_eV": 5.56}, {"charges": "+4/+3", "above_valence_band_eV": 1.85, "below_conduction_band_eV": 4.62}, {"charges": "+3/+2", "above_valence_band_eV": 2.35, "below_conduction_band_eV": 4.13}, {"charges": "+2/+1", "above_valence_band_eV": 2.51, "below_conduction_band_eV": 3.96}, {"charges": "+1/0", "above_valence_band_eV": 2.64, "below_conduction_band_eV": 3.83}, {"charges": "0/-1", "above_valence_band_eV": 2.86, "below_conduction_band_eV": 3.61}], "capture_of_a_carrier": {"charge_before": 0, "captures": "electron", "zero_phonon_line_eV": 3.61, "relaxation_energy_eV": 1.28, "mean_phonon_energy_meV": 56, "huang_rhys_factor": 23.0, "classical_barrier_to_nonradiative_capture_eV": 1.06, "emission_peak_if_radiative_eV": 2.33, "emission_width_at_300_K_eV": 0.71}}}}, "formation_energy_from_the_elements_in_mid_gap": {"about": "The guest comes from its element at 0 K, and any atom that it replaces returns to its own, so no compound limits their chemical potentials. The Fermi level is in the middle of HSE06's gap, and each method has its own lowest charge there. The elements have r²SCAN's structures and magnetic orders in each method, but for weak moments and moves worth under 0.05 eV, and any change that r²SCAN found in a larger supercell is added in each. Unless it's noted otherwise, the r²SCAN and rev-vdW-DF2 values are VASP's, shifted by our DFT code's difference from it on single points in r²SCAN. The HSE06 value comes from the same code and supercells as its levels, with no dispersion forces. The rev-vdW-DF2 value comes from single points in VASP on r²SCAN's structures and spins, at each charge within 0.5 eV of the lowest in r²SCAN. HSE06's and rev-vdW-DF2's formation energies haven't been checked against measurements.", "r²SCAN": {"program": "VASP, shifted towards our DFT code", "charge": -1, "energy_eV": 4.74}, "HSE06": {"program": "our DFT code", "charge": -1, "energy_eV": 4.75, "by_charge_with_fermi_level_at_valence_band_top_eV": {"+5": -1.7, "+4": -1.35, "+3": -0.23, "+2": 1.52, "+1": 3.33, "0": 5.35, "−1": 7.52}}, "rev-vdW-DF2": {"program": "VASP, shifted towards our DFT code", "charge": -1, "energy_eV": 4.55}, "agreement": {"on_the_sign": "they agree", "spread_eV": 0.2, "spread_as_percent_of_the_mean_size": 4}}, "explaining_quantities": {"about": "These are for the first supercell, and the charges that came out stable, except those whose energy is only an estimate. Each functional relaxes from the last one's structure, and stops once it's predicted to gain under 8 meV more (16 in r²SCAN, after its first step), so distances may be a few hundredths of an Å off its own minimum, or still the last one's. One k-point can split bonds that should be equal, by as much as 6% for a soft centre in a narrow gap, and so a splitting of that size doesn't show a real distortion. A guest's move off its site may be false too. Orbitals are Kohn–Sham ones at the supercell's one k-point, which misses the band edges, and count from that functional's own valence-band top with no correction for the cell's charge, so they aren't transition levels. The nearest atoms needn't all be bonded.", "host_band_edges_on_r²SCAN's_structure_with_the_mean_potentials_aligned": {"r²SCAN": {"valence_band_top_eV": 0.0, "conduction_band_bottom_eV": 4.39}, "HSE06": {"valence_band_top_eV": -0.73, "conduction_band_bottom_eV": 4.77}}, "host_static_permittivity_in_r²SCAN_principal_values": [21.9, 27.6, 28.1], "r²SCAN": {"moments_and_shares": "within VASP's atomic spheres", "nearest_atoms_of_the_replaced_atom_Å": {"Zr": [2.04, 2.16, 2.16], "O": [2.54]}, "by_charge": {"+5": {"nearest_atoms_Å": {"O": [2.1], "Zr": [2.24]}, "guest_off_its_site_Å": 1.88, "largest_move_of_a_host_atom_Å": 0.48, "the_cell's_moment_μB": 0, "highest_filled_orbital": {"eV": -0.14, "percent_on_the_guest": 0}, "lowest_empty_orbital": {"eV": 1.24, "percent_on_the_guest": 44}}, "+4": {"no_atom_moved_in_this_functional": true, "nearest_atoms_Å": {"O": [1.36], "Zr": [2.29, 2.32]}, "guest_off_its_site_Å": 1.56, "largest_move_of_a_host_atom_Å": 0.49, "the_cell's_moment_μB": 1, "moment_on_the_guest_μB": 0.38, "highest_filled_orbital": {"eV": -0.1, "percent_on_the_guest": 22}, "lowest_empty_orbital": {"eV": 1.37, "percent_on_the_guest": 39}}, "+3": {"no_atom_moved_in_this_functional": true, "nearest_atoms_Å": {"O": [1.45], "Zr": [2.18, 2.21]}, "guest_off_its_site_Å": 1.47, "largest_move_of_a_host_atom_Å": 0.39, "the_cell's_moment_μB": 0, "highest_filled_orbital": {"eV": 0.48, "percent_on_the_guest": 36}, "lowest_empty_orbital": {"eV": 4.11, "percent_on_the_guest": 5}}, "+2": {"no_atom_moved_in_this_functional": true, "nearest_atoms_Å": {"O": [1.39, 2.51], "Zr": [2.11, 2.21]}, "guest_off_its_site_Å": 1.0, "largest_move_of_a_host_atom_Å": 0.4, "the_cell's_moment_μB": 1, "moment_on_the_guest_μB": 0.52, "highest_filled_orbital": {"eV": 0.15, "percent_on_the_guest": 34}, "lowest_empty_orbital": {"eV": 2.19, "percent_on_the_guest": 52}}, "0": {"no_atom_moved_in_this_functional": true, "nearest_atoms_Å": {"Zr": [2.1, 2.19, 2.2], "O": [2.6]}, "guest_off_its_site_Å": 0.03, "largest_move_of_a_host_atom_Å": 0.07, "the_cell's_moment_μB": 1, "moment_on_the_guest_μB": 0.54, "highest_filled_orbital": {"eV": 0.23, "percent_on_the_guest": 36}, "lowest_empty_orbital": {"eV": 2.12, "percent_on_the_guest": 51}}, "-1": {"no_atom_moved_in_this_functional": true, "nearest_atoms_Å": {"Zr": [2.01, 2.08, 2.09], "O": [2.6]}, "guest_off_its_site_Å": 0.04, "largest_move_of_a_host_atom_Å": 0.07, "the_cell's_moment_μB": 0, "highest_filled_orbital": {"eV": 0.85, "percent_on_the_guest": 49}, "lowest_empty_orbital": {"eV": 4.44, "percent_on_the_guest": 0}}}}, "HSE06": {"moments_and_shares": "Hirshfeld's and Voronoi's, in our DFT code", "nearest_atoms_of_the_replaced_atom_Å": {"Zr": [2.04, 2.15, 2.16], "O": [2.54]}, "by_charge": {"+5": {"nearest_atoms_Å": {"O": [2.14], "Zr": [2.25]}, "guest_off_its_site_Å": 1.88, "largest_move_of_a_host_atom_Å": 0.51, "the_cell's_moment_μB": 0, "highest_filled_orbital": {"eV": -0.14, "percent_on_the_guest": 0}, "lowest_empty_orbital": {"eV": 2.64, "percent_on_the_guest": 44}}, "+4": {"nearest_atoms_Å": {"Zr": [2.3, 2.34]}, "guest_off_its_site_Å": 1.59, "largest_move_of_a_host_atom_Å": 0.52, "the_cell's_moment_μB": 1, "moment_on_the_guest_μB": 0.45, "highest_filled_orbital": {"eV": -0.03, "percent_on_the_guest": 30}, "lowest_empty_orbital": {"eV": 2.74, "percent_on_the_guest": 42}}, "+3": {"nearest_atoms_Å": {"O": [1.44], "Zr": [2.18, 2.2]}, "guest_off_its_site_Å": 1.46, "largest_move_of_a_host_atom_Å": 0.41, "the_cell's_moment_μB": 0, "highest_filled_orbital": {"eV": 0.53, "percent_on_the_guest": 40}, "lowest_empty_orbital": {"eV": 5.3, "percent_on_the_guest": 8}}, "+2": {"nearest_atoms_Å": {"O": [1.37, 2.52], "Zr": [2.11, 2.21]}, "guest_off_its_site_Å": 1.01, "largest_move_of_a_host_atom_Å": 0.39, "the_cell's_moment_μB": 1, "moment_on_the_guest_μB": 0.65, "highest_filled_orbital": {"eV": 0.22, "percent_on_the_guest": 40}, "lowest_empty_orbital": {"eV": 3.42, "percent_on_the_guest": 56}}, "+1": {"nearest_atoms_Å": {"O": [1.5], "Zr": [2.16, 2.21, 2.27]}, "guest_off_its_site_Å": 0.38, "the_cell's_moment_μB": 0, "highest_filled_orbital": {"eV": 0.69, "percent_on_the_guest": 48}, "lowest_empty_orbital": {"eV": 5.47, "percent_on_the_guest": 7}}, "0": {"nearest_atoms_Å": {"Zr": [2.11, 2.2, 2.2], "O": [2.59]}, "guest_off_its_site_Å": 0.02, "largest_move_of_a_host_atom_Å": 0.09, "the_cell's_moment_μB": 1, "moment_on_the_guest_μB": 0.72, "highest_filled_orbital": {"eV": 0.37, "percent_on_the_guest": 47}, "lowest_empty_orbital": {"eV": 3.37, "percent_on_the_guest": 60}}, "-1": {"nearest_atoms_Å": {"Zr": [2.0, 2.07, 2.08], "O": [2.6]}, "guest_off_its_site_Å": 0.04, "largest_move_of_a_host_atom_Å": 0.08, "the_cell's_moment_μB": 0, "highest_filled_orbital": {"eV": 0.92, "percent_on_the_guest": 56}, "lowest_empty_orbital": {"eV": 5.55, "percent_on_the_guest": 1}}}}, "DD-RSH-CAM": {"moments_and_shares": "Hirshfeld's and Voronoi's, in our DFT code", "nearest_atoms_of_the_replaced_atom_Å": {"Zr": [2.04, 2.13, 2.17], "O": [2.54]}, "by_charge": {"+5": {"nearest_atoms_Å": {"O": [1.24, 2.18], "Zr": [2.26]}, "guest_off_its_site_Å": 1.88, "largest_move_of_a_host_atom_Å": 0.55, "the_cell's_moment_μB": 0, "highest_filled_orbital": {"eV": -0.12, "percent_on_the_guest": 0}, "lowest_empty_orbital": {"eV": 3.71, "percent_on_the_guest": 45}}, "+4": {"nearest_atoms_Å": {"O": [1.33], "Zr": [2.3, 2.35]}, "largest_move_of_a_host_atom_Å": 0.56, "the_cell's_moment_μB": 1, "moment_on_the_guest_μB": 0.49, "highest_filled_orbital": {"eV": 0.0, "percent_on_the_guest": 32}, "lowest_empty_orbital": {"eV": 3.97, "percent_on_the_guest": 42}}, "+3": {"nearest_atoms_Å": {"Zr": [2.18, 2.2]}, "guest_off_its_site_Å": 1.47, "largest_move_of_a_host_atom_Å": 0.44, "the_cell's_moment_μB": 0, "highest_filled_orbital": {"eV": 0.7, "percent_on_the_guest": 42}, "lowest_empty_orbital": {"eV": 6.27, "percent_on_the_guest": 7}}, "+2": {"nearest_atoms_Å": {"O": [1.37, 2.53], "Zr": [2.11, 2.2]}, "guest_off_its_site_Å": 1.04, "largest_move_of_a_host_atom_Å": 0.36, "the_cell's_moment_μB": 1, "moment_on_the_guest_μB": 0.68, "highest_filled_orbital": {"eV": 0.37, "percent_on_the_guest": 43}, "lowest_empty_orbital": {"eV": 4.59, "percent_on_the_guest": 55}}, "+1": {"nearest_atoms_Å": {"O": [1.49], "Zr": [2.16, 2.24, 2.24]}, "guest_off_its_site_Å": 0.35, "largest_move_of_a_host_atom_Å": 0.92, "the_cell's_moment_μB": 0, "highest_filled_orbital": {"eV": 0.8, "percent_on_the_guest": 51}, "lowest_empty_orbital": {"eV": 6.43, "percent_on_the_guest": 6}}, "0": {"nearest_atoms_Å": {"Zr": [2.11, 2.19, 2.21], "O": [2.59]}, "guest_off_its_site_Å": 0.02, "largest_move_of_a_host_atom_Å": 0.1, "the_cell's_moment_μB": 1, "moment_on_the_guest_μB": 0.75, "highest_filled_orbital": {"eV": 0.54, "percent_on_the_guest": 51}, "lowest_empty_orbital": {"eV": 4.47, "percent_on_the_guest": 57}}, "-1": {"nearest_atoms_Å": {"Zr": [2.0, 2.06, 2.09], "O": [2.6]}, "guest_off_its_site_Å": 0.05, "largest_move_of_a_host_atom_Å": 0.07, "the_cell's_moment_μB": 0, "highest_filled_orbital": {"eV": 1.12, "percent_on_the_guest": 58}, "lowest_empty_orbital": {"eV": 6.5, "percent_on_the_guest": 1}}}}}, "structure": {"host": {"relaxed_in": "r²SCAN", "relaxed_by": "our DFT code", "cell": {"a": 5.286, "b": 5.072, "c": 5.097}, "sites": [["Zr", "4a", 0.0306, 0.2335, 0], ["O", "4a", 0.1342, 0.4323, 0.3583], ["O", "4a", 0.2294, 0.9637, 0.7512]], "starting_structure": "a calculated one from the Materials Project"}, "defect_in_r²SCAN": {"supercell_vectors_Å": [[10.572, 0.0, 0.0], [5.286, -10.144, 0.0], [5.286, 0.0, -10.195]], "the_16_nearest_atoms_from_the_guest_by_charge_Å": {"+5": [["O", -1.12, -0.1, 0.62], ["O", 0.98, -0.55, 0.64], ["O", 0.39, 2.05, 0.25], ["Zr", -1.17, 1.48, -1.21], ["Zr", -0.7, -1.98, 1.74], ["Zr", 1.94, -1.79, -1.1], ["Zr", 2.12, 1.23, 1.6], ["O", 0.49, -2.96, 0.25], ["O", 2.42, 0.02, -1.79], ["O", -2.53, 0.08, -1.78], ["O", 0.5, 2.0, -2.36], ["O", -0.06, -0.67, 3.24], ["O", -2.28, 2.39, 0.23], ["O", -2.24, -2.57, 0.3], ["O", 0.61, 2.05, 2.8], ["O", 0.57, -2.71, -2.31]], "+4": [["O", -0.17, 0.2, -1.32], ["O", -1.21, 0.12, 0.61], ["Zr", 0.44, 1.53, 1.65], ["Zr", 0.83, -1.79, -1.22], ["O", -0.62, -2.49, 0.19], ["O", -0.73, 2.6, 0.2], ["Zr", -2.13, 1.37, -1.15], ["O", 1.99, 2.14, 0.25], ["O", 2.41, -0.52, -1.76], ["O", -0.16, 0.23, 3.16], ["Zr", -2.3, -1.62, 1.52], ["O", -2.77, -0.41, -1.87], ["O", 2.02, -2.68, 0.21], ["O", -0.78, -2.44, -2.39], ["O", -0.84, 2.45, -2.38], ["O", 1.78, 2.18, -2.34]], "+3": [["O", -0.27, 0.16, -1.4], ["O", -1.3, 0.03, 0.63], ["Zr", 0.26, 1.45, 1.6], ["Zr", 0.59, -1.77, -1.19], ["O", -0.79, -2.57, 0.2], ["O", -0.88, 2.59, 0.21], ["Zr", -2.22, 1.28, -1.11], ["O", 1.86, 2.14, 0.25], ["O", 2.29, -0.56, -1.76], ["O", -0.3, 0.18, 3.2], ["Zr", -2.42, -1.65, 1.5], ["O", 1.86, -2.71, 0.23], ["O", -2.91, -0.48, -1.85], ["O", -1.0, 2.44, -2.36], ["O", 1.64, 2.14, -2.33], ["Zr", 3.23, 1.15, -1.08]], "+2": [["O", -1.35, 0.3, 0.17], ["Zr", 0.13, 1.78, 1.12], ["Zr", 0.31, -1.28, -1.77], ["O", -1.02, -2.26, -0.38], ["O", -0.56, 0.45, -2.45], ["O", 1.65, -2.35, -0.33], ["O", -0.47, 0.56, 2.8], ["O", 1.68, 2.46, -0.28], ["O", -1.02, 2.85, -0.32], ["Zr", -2.64, -1.35, 0.95], ["O", 2.09, -0.2, -2.32], ["Zr", -2.27, 1.55, -1.7], ["Zr", 2.86, -1.27, 1.0], ["O", 2.08, -0.08, 2.56], ["O", -1.16, -2.17, 2.21], ["O", 3.56, 0.44, 0.16]], "0": [["Zr", -0.91, 1.74, 0.74], ["Zr", 1.77, -1.07, 0.73], ["Zr", -0.55, -1.03, -1.86], ["O", 0.7, -2.44, -0.55], ["O", 2.59, 0.66, 0.0], ["O", -2.66, 0.68, 0.01], ["O", 0.69, 2.67, -0.54], ["O", 1.21, -0.02, -2.55], ["O", -1.92, -2.0, -0.54], ["O", 1.24, -0.05, 2.61], ["O", -1.43, 0.68, 2.56], ["O", -1.45, 0.66, -2.58], ["O", 0.5, -2.4, 2.0], ["Zr", 2.07, 1.68, -1.83], ["O", 0.49, 2.68, 2.02], ["Zr", -0.55, -1.02, 3.27]], "-1": [["Zr", -0.88, 1.66, 0.73], ["Zr", 1.69, -0.99, 0.72], ["Zr", -0.55, -0.97, -1.76], ["O", 0.68, -2.45, -0.53], ["O", 2.66, 0.69, 0.01], ["O", -2.71, 0.69, 0.02], ["O", 1.2, 0.01, -2.59], ["O", -1.98, -2.02, -0.54], ["O", 0.71, 2.74, -0.53], ["O", 1.21, -0.02, 2.62], ["O", -1.47, 0.68, -2.56], ["O", -1.45, 0.7, 2.59], ["O", 0.48, -2.4, 2.03], ["Zr", 2.04, 1.68, -1.78], ["O", 0.49, 2.69, 2.03], ["Zr", -0.57, -1.01, 3.27]]}}}, "notes": {"on all the methods": ["Charges from +5 to −1 were calculated, in a supercell of 96 atoms whose images lie 10.6 Å apart. There, at one mean-value k-point, away from Γ, VASP relaxed 187 defect structures with PBEsol, and then, with r²SCAN, the best at each charge that the defect held. A relaxation stops, often at its first step in the second functional, once it is predicted to gain under 4 meV more in the first or 8 meV in the second (16 after its first step), and that gain is counted. One that runs out of steps may have up to 50 meV left. The size correction (after Kumagai and Oba) uses a static permittivity of 22 to 28 by axis. Of the structures in PBEsol, 68 began from random distortions on the reported site, at charges of +5, +4, +3, +2, +1, 0 and −1, and ten of these came to no usable end. Where PBEsol left other forms near the best there, the lowest few were relaxed in r²SCAN too. Last, 16 in PBEsol began from the best structure of a nearby charge. That stage found no clearly lower state that is counted. Since the first supercell's size can decide between close structures, four more of them, at charges of +5 and +4, were relaxed in r²SCAN in a larger one too. No clearly lower state came of that. Each of two sites of O had its own search through the charges. The numbers here are for the site O1, on which the defect costs least in r²SCAN, to within 0.05 eV, at a charge of 0.", "The levels on the other site are only for information, and are from r²SCAN's energies in the first supercell, counted from HSE06's valence-band top. On O2 it costs 0.36 eV less in mid-gap, and has (+5/+4) at 1.20 eV; (+4/+3) at 1.28 eV; (+3/−1) at 1.66 eV.", "No charge more positive than +5 was calculated, though it may reach one, so a level may be missing, and the formation energy too high.", "Only the nearest neighbours are listed, so longer bonds may be left out.", "An element's sites are numbered in the order in which the structure lists them.", "Every value leaves out spin–orbit coupling, which in r²SCAN hardly changes the host's gap.", "The host was relaxed with its symmetry kept. On a coarser k-mesh that both codes took, VASP's gap with the supercell's PAW files differs from our DFT code's in HSE06 by +0.004 eV (+0.1%), and in DD-RSH-CAM by +0.013 eV (+0.2%).", "DD-RSH-CAM's share of exact exchange comes from the electronic permittivity in r²SCAN, and wasn't made self-consistent. Fitted to the screening in the random-phase approximation on r²SCAN's bands, its inverse range is 1.49 Å⁻¹.", "The search can still miss a lower structure. In 91 settled defects of a random sample, twelve further random starting structures at each charge that they held lowered the least energy at some Fermi level by over 0.1 eV in 11, in r²SCAN's first supercell. The median of those falls was 0.4 eV (17% of the gap), and the largest 1.9 eV. Counting unstable charges too, 27 of 424 states fell by over 0.1 eV. This record's values include no such further random structures.", "To scale any error here, 0.1 eV is 1.8% of this crystal's gap in HSE06. The tests and other runs of ours that the methods' notes cite mostly used earlier builds of the programs."], "on r²SCAN": ["Aligned by the mean electrostatic potential, HSE06's valence-band top lies 0.73 eV below r²SCAN's, and its conduction-band bottom 0.38 eV above r²SCAN's, whose gap is 4.39 eV with the supercell's settings. Unless it is said below, a deep level stays put while those edges move, so its depth changes by that edge's shift.", "With r²SCAN, VASP also relaxed the states that are stable or nearly so in a larger supercell, of 192 atoms whose images lie 14.4 Å apart, and corrected them likewise. That changed their energies by +0.36 eV at +5, +0.12 eV at +4, +0.02 eV at +3, −0.04 eV at +2, −0.01 eV at +1, 0.00 eV at 0 and −0.01 eV at −1. The results include those changes, while the structures and the relaxation that follows a capture are the first cell's. Any other charge takes the change of the nearest one that was repeated. Counting from the valence-band top, the first cell alone gave (+5/+4) at 0.52 eV; (+4/+3) at 1.11 eV; (+3/+2) at 1.57 eV; (+2/0) at 1.70 eV; (0/−1) at 2.22 eV. A still larger cell might move (+5/+4) and (+4/+3) by up to as much again, either way.", "The level (+2/0) takes more than one electron at once, but there the charge +1 lies 0.05 eV higher, so near that a negative U isn't shown.", "At a charge of −1, it has 3 Zr at 2.01 to 2.09 Å, where O had 3 Zr at 2.04 to 2.16 Å. At a charge of 0, with one unpaired electron and 69% of the atoms' spin on one N, it has 3 Zr at 2.10 to 2.20 Å, where O had 3 Zr at 2.04 to 2.16 Å. At a charge of +3, it has 2 O at 1.44 Å and 2 Zr at 2.18 to 2.21 Å, where O had 3 Zr at 2.04 to 2.16 Å (of which 1 Zr is now 3.81 Å away), and lies 1.5 Å off the site. At a charge of +4, with one unpaired electron and 69% of the atoms' spin on one N and one O, it has 2 O at 1.35 Å and 1 Zr at 2.32 Å, where O had 3 Zr at 2.04 to 2.16 Å (of which 2 Zr are now 2.29 to 3.92 Å away), and lies 1.6 Å off the site.", "At a charge of +1 it or the atoms near it can rearrange, but the best such structure that was found misses being stable by 0.05 eV where it comes nearest: it has 1 O at 1.51 Å and 3 Zr at 2.16 to 2.28 Å, where O had 3 Zr at 2.04 to 2.16 Å, and lies 0.4 Å off the site, and one O atom has moved 0.9 Å towards the defect's site.", "Of that relaxation, 0.31 eV is the correction for the cell's size, mostly for the ions' polarisation beyond it. The motion and its forces are only those within the cell. By the forces that set off that motion, the phonons' mean energy is 55 meV, and so the Huang–Rhys factor is 19. That makes the band 0.56 eV wide at half its height in the cold, and 0.63 eV at 300 K. The two states' parabolas cross 1.3 eV up, which is the classical barrier to capture without light. Any error in HSE06's gap passes into these energies. Stiff modes rule the phonons' mean energy, so the Huang–Rhys factor is a lower bound. The electron is taken from its band's edge, though by this method it first traps itself in this crystal, by perhaps 0.28 eV, which would lower the zero-phonon line by as much. In our tests of an earlier version of this method in GaN, emission peaks were 0.15 to 0.9 eV too low, or 4 to 26% of its gap.", "That near the valence-band top, and at so high a charge, (+5/+4) may not lie in the gap at all, given the error of the correction for the cell's size. At a charge of +5 the correction for the cell's size is 1.8 eV. It takes the charge as a point, and hasn't been tested here at so high a charge, so what rests on that state is less sure than usual.", "N₂ and O₂ are taken as no richer than at 1000 K and 1 bar, and all else is at 0 K. With the Fermi level less than 0.94 eV above the valence-band top, or less than 1.07 eV below the conduction-band bottom, its energy is below zero, so it would form until it had pushed the Fermi level back.", "The size correction reaches 1.8 eV in the first supercell, so the energy at a charge of +5 is less sure. The level (+5/+4) lies inside r²SCAN's own valence band, and would leave the gap if it moved with that edge to HSE06's. By this method, the last hole at a charge of +5 is bound hardly more deeply, if at all, than one that traps itself in the perfect crystal, which gains 0.52 eV with its self-interaction avoided. So it may belong or pass to the host, and that charge may not be stable. Its structure at a charge of +5 isn't described here, and may differ by bonds that are broken or made. HSE06 often makes so wide a gap too narrow, by a few tenths of an eV or, in the widest, by over 2 eV, so levels may lie further from one edge or both than is given, and one just inside the true gap may be missed. The edges' error also passes into the formation energies of charged states, and of those with a shallow or localised carrier.", "The chemical potentials rest on energies at 0 K in r²SCAN, by our DFT code, of the elements, the host and any competing phases, each relaxed within its symmetry and searched for lower magnetic states in small cells. Those phases were picked from lists of known and predicted crystals by earlier calculations and learned potentials' estimates, so one may have been missed. Unmeasured cells that seem to be only the host with a little of the guest weren't counted.", "The potentials depend on a compound of which our lists have no measured structure. If it isn't really so stable, the defect would usually cost less."], "on HSE06": ["Our DFT code then relaxed the perfect cell and seven of the defect's structures in HSE06, on the same lattice. The perfect cell's atoms moved by up to 0.02 Å, which gained 0.05 eV, and the defect's structures were given the same moves beforehand. The valence-band top and the gap of 5.53 eV are HSE06's by our DFT code for the crystal's own cell, whose atoms were relaxed likewise, but on a k-mesh and with its symmetry kept. That widened the gap by 0.03 eV.", "At each structure's end our DFT code searched for a lower electronic state, with the net spin free. The atoms were held in that search, so it can miss a state that is lower only once they have moved. For the states that count it found none more than 0.03 eV lower.", "With r²SCAN, VASP also relaxed the states that are stable or nearly so in a larger supercell, of 192 atoms whose images lie 14.4 Å apart, and corrected them likewise. That changed their energies by +0.36 eV at +5, +0.12 eV at +4, +0.02 eV at +3, −0.04 eV at +2, −0.01 eV at +1, 0.00 eV at 0 and −0.01 eV at −1. HSE06 wasn't run in that cell, and its energies at those charges are given the same changes. A still larger cell might move a level by up to as much again, either way. Any other charge takes the change of the nearest one that was repeated.", "As the Fermi level rises through the gap, the defect's charge goes from +5 to +4, then +3, then +2, then +1, then 0, then −1. (+5/+4) lies 0.35 eV above the valence-band top and 5.18 eV below the conduction-band bottom. (+4/+3) lies 1.12 eV above the valence-band top and 4.41 eV below the conduction-band bottom. (+3/+2) lies 1.76 eV above the valence-band top and 3.77 eV below the conduction-band bottom. (+2/+1) lies 1.81 eV above the valence-band top and 3.72 eV below the conduction-band bottom. (+1/0) lies 2.02 eV above the valence-band top and 3.51 eV below the conduction-band bottom. (0/−1) lies 2.17 eV above the valence-band top and 3.36 eV below the conduction-band bottom.", "Counting from the valence-band top, the study from r²SCAN's energies, in HSE06's gap of 5.50 eV on r²SCAN's structure, has (+5/+4) at 0.28 eV; (+4/+3) at 1.01 eV; (+3/+2) at 1.52 eV; (+2/0) at 1.72 eV; (0/−1) at 2.21 eV.", "At a charge of −1, it has 3 Zr at 2.00 to 2.08 Å, where O had 3 Zr at 2.04 to 2.16 Å. At a charge of 0, with one unpaired electron and 72% of the atoms' spin on one N, it has 3 Zr at 2.11 to 2.20 Å, where O had 3 Zr at 2.04 to 2.16 Å.", "The defect's own relaxation in HSE06 gained 0.13 eV at +5, 0.06 eV at +4, 0.03 eV at +3, 0.02 eV at +2, 0.01 eV at +1, 0.01 eV at 0 and 0.01 eV at −1.", "At a charge of 0 the defect can capture an electron from the conduction-band bottom, which frees 3.36 eV. The atoms then move, by 2.4 amu^½ Å in mass-weighted distance, and give 1.21 eV to phonons, so the emission peaks at 2.15 eV. Of that relaxation, 0.33 eV is the correction for the cell's size, mostly for the ions' polarisation beyond it. The motion and its forces are only those within the cell. By the forces that set off that motion, the phonons' mean energy is 55 meV, and so the Huang–Rhys factor is 22. That makes the band 0.61 eV wide at half its height in the cold, and 0.68 eV at 300 K. The two states' parabolas cross 0.95 eV up, which is the classical barrier to capture without light. Any error in HSE06's gap passes into these energies. Stiff modes rule the phonons' mean energy, so the Huang–Rhys factor is a lower bound. This hybrid's light, as it's calculated here, wasn't checked against measurement.", "At a charge of +5 the correction for the cell's size is 1.8 eV. It takes the charge as a point, and hasn't been tested here at so high a charge, so what rests on that state is less sure than usual.", "The charges +2, +1 and 0 are stable by 0.10 eV at most, which is within this method's error, so they may not all be stable. In the study in r²SCAN, the last hole at a charge of +5 is bound hardly more deeply, if at all, than one that traps itself in the perfect crystal, which gains 0.52 eV with its self-interaction avoided. So it may belong or pass to the host, and that charge may not be stable. HSE06 often makes so wide a gap too narrow, by a few tenths of an eV or, in the widest, by over 2 eV, so levels may lie further from one edge or both than is given, and one just inside the true gap may be missed."], "on DD-RSH-CAM": ["Our DFT code then relaxed the perfect cell and seven of the defect's structures in DD-RSH-CAM, on the same lattice. The perfect cell's atoms moved by up to 0.06 Å, which gained 0.20 eV, and the defect's structures were given the same moves beforehand. The valence-band top and the gap of 6.48 eV are DD-RSH-CAM's by our DFT code for the crystal's own cell, whose atoms were relaxed likewise, but on a k-mesh and with its symmetry kept. That widened the gap by 0.08 eV. DD-RSH-CAM's share of exact exchange falls from 100% at short range to 20% at long range, which is the inverse of the crystal's electronic permittivity, and is half way between at 0.3 Å. Where a band edge is made of d levels whose shell isn't full, DD-RSH-CAM's gap can be far too wide: by 1 to 3 eV in the monoxides from MnO to NiO (Liu et al., 2020, J. Phys.: Condens. Matter 32, 015502). In our tests it is 0.7 eV too wide in TiO₂, whose shell is empty, and in LiCoO₂, whose cobalt has no moment, it is 6.5 eV where HSE06 gives 4.2.", "At each structure's end our DFT code searched for a lower electronic state, with the net spin free. The atoms were held in that search, so it can miss a state that is lower only once they have moved. For the states that count it found none more than 0.03 eV lower.", "With r²SCAN, VASP also relaxed the states that are stable or nearly so in a larger supercell, of 192 atoms whose images lie 14.4 Å apart, and corrected them likewise. That changed their energies by +0.36 eV at +5, +0.12 eV at +4, +0.02 eV at +3, −0.04 eV at +2, −0.01 eV at +1, 0.00 eV at 0 and −0.01 eV at −1. DD-RSH-CAM wasn't run in that cell, and its energies at those charges are given the same changes. A still larger cell might move a level by up to as much again, either way. Any other charge takes the change of the nearest one that was repeated.", "As the Fermi level rises through the gap, the defect's charge goes from +5 to +4, then +3, then +2, then +1, then 0, then −1. (+5/+4) lies 0.92 eV above the valence-band top and 5.56 eV below the conduction-band bottom. (+4/+3) lies 1.85 eV above the valence-band top and 4.62 eV below the conduction-band bottom. (+3/+2) lies 2.35 eV above the valence-band top and 4.13 eV below the conduction-band bottom. (+2/+1) lies 2.51 eV above the valence-band top and 3.96 eV below the conduction-band bottom. (+1/0) lies 2.64 eV above the valence-band top and 3.83 eV below the conduction-band bottom. (0/−1) lies 2.86 eV above the valence-band top and 3.61 eV below the conduction-band bottom.", "Counting from the valence-band top, the study from r²SCAN's energies, in HSE06's gap of 5.5 eV, has (+5/+4) at 0.28 eV; (+4/+3) at 1.01 eV; (+3/+2) at 1.52 eV; (+2/0) at 1.72 eV; (0/−1) at 2.21 eV.", "At a charge of −1, it has 3 Zr at 2.00 to 2.09 Å, where O had 3 Zr at 2.03 to 2.17 Å. At a charge of 0, with one unpaired electron and 74% of the atoms' spin on one N, it has 3 Zr at 2.11 to 2.21 Å, where O had 3 Zr at 2.03 to 2.17 Å. At a charge of +1, it has 1 O at 1.49 Å and 3 Zr at 2.16 to 2.24 Å, where O had 3 Zr at 2.03 to 2.17 Å, and lies 0.4 Å off the site, and one O atom has moved 0.9 Å towards the defect's site. At a charge of +2, with one unpaired electron and 68% of the atoms' spin on one N, it has 1 O at 1.37 Å and 2 Zr at 2.11 to 2.20 Å, where O had 3 Zr at 2.03 to 2.17 Å (of which 1 Zr is now 3.34 Å away), and lies 1.0 Å off the site.", "The defect's own relaxation in DD-RSH-CAM gained 0.42 eV at +5, 0.17 eV at +4, 0.10 eV at +3, 0.06 eV at +2, 0.04 eV at +1, 0.02 eV at 0 and 0.01 eV at −1.", "At a charge of 0 the defect can capture an electron from the conduction-band bottom, which frees 3.61 eV. The atoms then move, by 2.4 amu^½ Å in mass-weighted distance, and give 1.28 eV to phonons, so the emission peaks at 2.33 eV. Of that relaxation, 0.34 eV is the correction for the cell's size, mostly for the ions' polarisation beyond it. The motion and its forces are only those within the cell. By the forces that set off that motion, the phonons' mean energy is 56 meV, and so the Huang–Rhys factor is 23. That makes the band 0.63 eV wide at half its height in the cold, and 0.71 eV at 300 K. The two states' parabolas cross 1.1 eV up, which is the classical barrier to capture without light. Any error in DD-RSH-CAM's gap passes into these energies. Stiff modes rule the phonons' mean energy, so the Huang–Rhys factor is a lower bound. This hybrid's light, as it's calculated here, wasn't checked against measurement.", "At a charge of +5 the correction for the cell's size is 1.8 eV. It takes the charge as a point, and hasn't been tested here at so high a charge, so what rests on that state is less sure than usual.", "The charges +2, +1 and 0 are stable by 0.11 eV at most, which is within this method's error, so they may not all be stable. In the study in r²SCAN, the last hole at a charge of +5 is bound hardly more deeply, if at all, than one that traps itself in the perfect crystal, which gains 0.52 eV with its self-interaction avoided. So it may belong or pass to the host, and that charge may not be stable."]}, "run_times": ["HSE06 single point, with a search for lower states, in our DFT code, 2 runs (96 atoms): 205 to 512 s each on 8 vCPUs (AMD EPYC).", "HSE06 relaxation, with a search for lower states, in our DFT code, 8 runs (96 atoms): 405 to 2,868 s each on 8 vCPUs (AMD EPYC, Intel Xeon).", "HSE06 band edges of the host in our DFT code (12 atoms): 16 s on 16 vCPUs (AMD EPYC).", "HSE06 relaxation of the host's own cell in our DFT code (12 atoms): 37 s on 8 vCPUs (AMD EPYC).", "HSE06 band edges of the host in our DFT code (12 atoms): 73 s on 8 vCPUs (Intel Xeon).", "DD-RSH-CAM single point, with a search for lower states, in our DFT code, 2 runs (96 atoms): 812 to 825 s each on 8 vCPUs (AMD EPYC, Intel Xeon).", "DD-RSH-CAM relaxation, with a search for lower states, in our DFT code, 8 runs (96 atoms): 855 to 5,024 s each on 8 vCPUs (AMD EPYC, Intel Xeon).", "DD-RSH-CAM band edges of the host in our DFT code (12 atoms): 26 s on 16 vCPUs (AMD EPYC).", "DD-RSH-CAM relaxation of the host's own cell in our DFT code (12 atoms): 79 s on 8 vCPUs (AMD EPYC).", "DD-RSH-CAM band edges of the host in our DFT code (12 atoms): 36 s on 8 vCPUs (AMD EPYC).", "HSE06 single point of a reference in our DFT code, 2 runs (2 atoms): 6 to 10 s each on 8 vCPUs (AMD EPYC).", "r²SCAN single point, with a search for lower states, in our DFT code, 7 runs (96 atoms): 59 to 210 s each on 8 vCPUs (AMD EPYC, Intel Xeon).", "r²SCAN single point of a reference in our DFT code, 2 runs (2 atoms): 3 to 9 s each on 8 vCPUs (AMD EPYC).", "G₀W₀ of the host in our DFT code (12 atoms): 18 s on 16 vCPUs (AMD EPYC).", "G₀W₀ of a doped supercell in our DFT code, 4 runs (96 atoms): 101 to 171 s each on 16 vCPUs (AMD EPYC, Intel Xeon)."]}